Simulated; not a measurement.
{"title": "The residual resistivity of TaSi2 (C40) with Ta on sites of Si, 3.2 for each 100 of all its sites, which is 5% of its Si sites", "composition, at.%": {"Ta": 36.5, "Si": 63.5}, "the perfect crystal": "TaSi2 (C40), P6_222 (180)", "series": ["The residual resistivity of TaSi2 (C40) with Ta on sites of Si", "The residual resistivity of TaSi2 (C40) with defects, about 3 for each 100 of all the crystal's sites", "The residual resistivity of silicides with the other element on sites of Si, about 3 for each 100 of all the crystal's sites"], "method": "The Kubo–Greenwood formula, summed by our own script on the levels and velocities of plane-wave PAW DFT in VASP 6.6.1, in r²SCAN, PBEsol and LDA, all on structures that PBEsol relaxed at 400 eV on 2×2×2 k-points. Each method has one self-consistent run on each cell, on 8 other inequivalent k-points, at 400 eV, with a Gaussian smearing of 0.1 eV and the PBE PAW datasets Si and Ta. The runs have no spin, and no moments were tried. A periodic cell conducts perfectly by itself, so each one's conductivity, as a mean over directions, was summed with an added scattering rate η of 0.1 to 0.5 eV (a Lorentzian's half width), and fitted to 1/(ρ + aη) + cη. The result is the cells' mean ρ, and the extrapolation is our own. The atoms are at rest, so it leaves out phonons, as well as grain boundaries, surfaces, spin–orbit coupling and localisation beyond the cell.", "structures found by": "Three supercells of different shapes each had 63 Ta and 126 Si sites. In each, 6 random Si atoms were replaced by Ta. Each cell was shaken and relaxed on the learned potential PET-MAD, and PBEsol then relaxed its atoms and its cell. The disorder is frozen in, and wasn't annealed. We didn't calculate whether the crystal would hold so much, or would hold it in this form, so a real film may instead have other defects, clusters or a second phase.", "our tests": "We compared about 680 of our results with about 3 defects for each 100 sites, in PBEsol, with the dilute limit by another method and program, which they needn't match exactly. In hosts with ample carriers, about 530 defects with no spin gave a median of 0.99 times that limit, with four fifths between 0.78 and 1.22 times, and all between 0.3 and 2.5. Another 70 weak scatterers, whose limit is under 5 µΩ·cm, gave 0.8 to 2.3 times, and 34 that were run with spin 0.2 to 1.9. In semimetals and other hosts with few carriers, 46 gave 0.1 to 3.3 times. That leaves out the cases that we call unresolved and ten whose guests lay in another place, and no larger amount was compared. The functionals share these errors, so their spread is no bound on them.", "lab check": "This method narrowly passed its lab check on crystals. r²SCAN (or PBEsol, for three with moments) was off by a factor of 1.32 on average, where our limit for passing is 1.35, against the measured residual resistivities of 21 crystals with 2 to 26% of vacancies or solutes. It gave 0.6 to 1.3 times the measured value, but 3.5 times for one nitride whose perfect crystal is unstable. It put in the right order all ten pairs that differ only in amount, and whose measured values differ by over 20%. None had interstitials or exchanged atoms, and none was of NiAl, TiN, Ru, Mo, Rh or Ir.", "results": {"r²SCAN": {"the residual resistivity, in µΩ·cm": 112, "the same from each cell alone, µΩ·cm": [113, 107, 115], "the same from η of 0.2 to 0.6 eV, µΩ·cm": 121, "the same for the perfect crystal, which should give zero, µΩ·cm": 5.6, "states at the Fermi level, per eV and atom": 0.36, "the perfect crystal's states there": 0.34}, "PBEsol": {"the residual resistivity, in µΩ·cm": 114, "the same from each cell alone, µΩ·cm": [118, 110, 116], "the same from η of 0.2 to 0.6 eV, µΩ·cm": 123, "the same for the perfect crystal, which should give zero, µΩ·cm": 6.5, "states at the Fermi level, per eV and atom": 0.39, "the perfect crystal's states there": 0.38}, "LDA": {"the residual resistivity, in µΩ·cm": 116, "the same from each cell alone, µΩ·cm": [119, 112, 116], "the same from η of 0.2 to 0.6 eV, µΩ·cm": 124, "the same for the perfect crystal, which should give zero, µΩ·cm": 6.4, "states at the Fermi level, per eV and atom": 0.39, "the perfect crystal's states there": 0.37}}, "the methods' range, as % of their mean": 4, "the resistivity over the number of defects for each 100 of all the sites, µΩ·cm": {"r²SCAN": 35, "PBEsol": 36, "LDA": 37}, "each element's rough share of the states at the Fermi level within the atoms' spheres, in r²SCAN, %": {"Ta": 85, "Si": 15}, "the relaxed cells, in PBEsol": {"density, g/cm³": 9.58, "the perfect crystal's density, g/cm³": 9.16, "swelling over the perfect crystal with as many sites, % by volume (unsure by 0.5 points or more)": 1.5, "the largest principal strain of any cell against the perfect crystal, at equal volumes, % (unsure by up to 2 points)": 0.8, "rms move of the atoms from their sites, Å": 0.06, "shortest and typical distance from an atom of the first element to the nearest of the second, Å": {"Ta–Ta": [2.68, 3.15], "Ta–Si": [2.55, 2.6], "Si–Si": [2.49, 2.56]}}, "the first cell": {"vectors, Å": [[-11.923, 4.127, 0.001], [2.386, 4.129, -13.283], [-7.157, -12.392, -6.642]], "atoms, Å": [["Si", -9.54, -1.32, -16.62], ["Si", -13.15, -0.64, -14.39], ["Si", -13.07, -4.8, -5.57], ["Si", -11.94, -2.8, -16.64], ["Si", -8.29, -3.51, -14.47], ["Si", -13.16, -7.6, -5.55], ["Si", -7.15, -5.45, -9.99], ["Si", -10.8, -4.8, -7.72], ["Si", -8.27, -4.79, -12.19], ["Si", -9.54, -6.96, -9.98], ["Si", -5.9, -7.63, -7.8], ["Si", -8.4, -7.61, -12.19], ["Si", -4.75, -1.33, -16.64], ["Si", -8.4, -0.63, -14.46], ["Si", -8.31, -4.79, -5.55], ["Si", -7.15, -2.82, -16.63], ["Si", -3.53, -3.49, -14.41], ["Si", -8.41, -7.6, -5.58], ["Si", -13.17, -0.69, -7.79], ["Si", -10.7, -0.65, -12.24], ["Si", -11.92, -2.81, -9.94], ["Si", -8.36, -3.42, -7.74], ["Si", -10.76, -3.43, -12.18], ["Si", -9.53, -1.31, -3.29], ["Si", -10.79, 3.49, -14.34], ["Si", -10.7, -0.64, -5.48], ["Si", -11.92, -2.8, -3.31], ["Si", -5.91, 0.65, -14.38], ["Si", -10.79, -3.48, -5.49], ["Si", -14.31, -1.33, -9.97], ["Si", -6.04, -4.74, -7.83], ["Si", -3.51, -4.78, -12.18], ["Si", -4.78, -6.95, -9.99], ["Si", -13.08, -3.48, -7.78], ["Si", -15.56, -3.5, -12.15], ["Si", -14.29, -1.3, -3.3], ["Si", -3.61, -0.71, -14.39], ["Si", -3.59, -4.86, -5.53], ["Si", -10.68, 0.66, -14.38], ["Si", -15.55, -3.5, -5.57], ["Si", -4.76, -1.32, -9.92], ["Si", -8.34, -0.73, -7.74], ["Si", -5.93, -0.7, -12.17], ["Si", -3.5, -3.47, -7.72], ["Si", -6.0, -3.49, -12.22], ["Si", -4.77, -1.3, -3.27], ["Si", -6.01, 3.46, -14.37], ["Si", -5.91, -0.64, -5.48], ["Si", -7.17, -2.81, -3.3], ["Si", -1.13, 0.66, -14.34], ["Si", -6.05, -3.48, -5.51], ["Si", -7.14, 2.84, -10.0], ["Si", -10.73, 3.46, -7.76], ["Si", -8.29, 3.48, -12.18], ["Si", -9.57, 1.3, -10.0], ["Si", -5.88, 0.66, -7.71], ["Si", -8.42, 0.65, -12.18], ["Si", -7.14, 2.79, -3.27], ["Si", -10.79, 3.47, -1.05], ["Si", -9.52, 1.36, -3.3], ["Si", -5.91, 0.65, -1.08], ["Si", -8.4, 0.67, -5.55], ["Si", -11.9, 2.82, -9.99], ["Si", -3.6, -0.66, -7.73], ["Si", -1.15, -0.65, -12.12], ["Si", -2.39, -2.82, -9.98], ["Si", -10.72, 0.62, -7.78], ["Si", -13.19, 0.63, -12.18], ["Si", -11.95, 2.78, -3.29], ["Si", -3.61, -0.65, -1.08], ["Si", -1.16, -0.7, -5.54], ["Si", -2.39, -2.78, -3.25], ["Si", -8.27, 4.81, -14.33], ["Si", -2.38, 2.81, -9.95], ["Si", -6.03, 3.46, -7.73], ["Si", -3.53, 3.46, -12.16], ["Si", -4.74, 1.32, -9.95], ["Si", -1.13, 0.66, -7.74], ["Si", -3.62, 0.65, -12.17], ["Si", -9.54, -9.59, -9.96], ["Si", -13.16, -8.92, -7.74], ["Si", -10.68, -8.92, -12.17], ["Si", -4.77, 1.33, -3.28], ["Si", -1.13, 0.66, -1.1], ["Si", -3.62, 0.67, -5.51], ["Si", -11.9, -5.45, -16.6], ["Si", -15.57, -4.79, -14.39], ["Si", -13.05, -4.79, -18.82], ["Si", -7.14, 5.44, -9.96], ["Si", -10.68, -7.6, -14.39], ["Si", -6.0, 4.79, -12.17], ["Si", -11.94, -5.45, -9.98], ["Si", -15.58, -4.78, -7.8], ["Si", -13.06, -4.79, -12.2], ["Si", -14.33, -6.97, -9.99], ["Si", -10.68, -7.6, -7.75], ["Si", -13.16, -7.6, -12.18], ["Si", -9.56, 6.94, -9.96], ["Si", -8.4, -8.93, -14.39], ["Si", 1.25, 3.48, -12.16], ["Si", 0.0, 1.32, -9.96], ["Si", -8.29, 4.8, -7.79], ["Si", -10.77, 4.8, -12.15], ["Si", -16.7, -5.47, -9.98], ["Si", -8.4, -8.93, -7.76], ["Si", -5.92, -8.94, -12.18], ["Si", -7.16, -11.08, -9.96], ["Si", -15.43, -7.63, -7.76], ["Si", -10.77, 4.77, -5.52], ["Si", -6.02, -4.8, -14.39], ["Si", -5.92, -8.9, -5.57], ["Si", -4.76, -6.93, -16.59], ["Si", -13.09, -3.42, -14.41], ["Si", -15.52, -3.42, -18.81], ["Si", -7.16, -5.46, -16.62], ["Si", -10.78, -4.79, -14.4], ["Si", -8.3, -4.79, -18.83], ["Si", -9.54, -6.95, -16.6], ["Si", -5.92, -7.61, -14.39], ["Si", -1.24, 4.79, -12.16], ["Ta", -15.47, -6.21, -5.65], ["Ta", -10.71, -2.08, -14.42], ["Ta", -9.55, -4.14, -16.63], ["Ta", -10.74, -6.2, -12.19], ["Ta", -8.34, -6.2, -7.77], ["Ta", -7.16, -8.26, -9.98], ["Ta", -10.73, -6.21, -5.53], ["Ta", -5.98, -2.06, -14.41], ["Ta", -4.82, -4.13, -16.63], ["Ta", -13.13, -2.09, -12.17], ["Ta", -10.78, -2.09, -7.64], ["Ta", -9.58, -4.23, -9.95], ["Ta", -9.56, -1.47, -9.98], ["Ta", -13.11, -2.1, -5.58], ["Ta", -8.34, 2.07, -14.38], ["Ta", -9.52, -4.14, -3.33], ["Ta", -5.96, -6.21, -12.19], ["Ta", -3.6, -6.19, -7.8], ["Ta", -14.3, -4.15, -9.97], ["Ta", -6.01, -6.18, -5.67], ["Ta", -13.08, 2.08, -14.27], ["Ta", -11.86, 0.01, -16.62], ["Ta", -2.35, -2.63, -16.62], ["Ta", -8.34, -2.08, -12.35], ["Ta", -5.89, -2.05, -7.62], ["Ta", -4.75, -4.14, -10.0], ["Ta", -7.13, -2.66, -9.96], ["Ta", -8.36, -2.05, -5.49], ["Ta", -3.57, 2.06, -14.38], ["Ta", -4.77, -4.04, -3.29], ["Ta", -10.73, 2.07, -12.19], ["Ta", -8.32, 2.02, -7.86], ["Ta", -7.11, 0.1, -9.94], ["Ta", -10.76, 2.05, -5.53], ["Ta", -8.34, 2.06, -1.07], ["Ta", -7.16, -0.01, -3.28], ["Ta", -8.41, 3.39, -5.54], ["Ta", -3.57, -2.06, -12.17], ["Ta", -1.18, -2.03, -7.85], ["Ta", -11.94, 0.0, -10.02], ["Ta", -3.61, -2.05, -5.47], ["Ta", -10.72, 6.2, -14.34], ["Ta", -11.9, -0.02, -3.19], ["Ta", -13.13, 0.68, -5.52], ["Ta", -5.95, 2.05, -12.17], ["Ta", -3.56, 2.07, -7.74], ["Ta", -2.39, 0.01, -9.95], ["Ta", -5.94, 2.06, -5.49], ["Ta", -10.73, -10.33, -7.74], ["Ta", -2.39, 0.02, -3.3], ["Ta", -8.34, 6.21, -12.14], ["Ta", -13.1, -6.19, -14.4], ["Ta", -4.76, 4.14, -9.96], ["Ta", -15.5, -6.19, -12.21], ["Ta", -13.13, -6.21, -7.77], ["Ta", -11.92, -8.26, -9.96], ["Ta", -1.19, 2.07, -12.15], ["Ta", 1.18, 2.07, -7.75], ["Ta", -9.53, 4.12, -9.98], ["Ta", -1.19, 2.05, -5.53], ["Ta", -17.89, -6.21, -7.77], ["Ta", -9.58, 4.14, -3.23], ["Ta", -5.98, -6.2, -18.83], ["Ta", -3.62, -6.22, -14.29], ["Ta", -14.31, -4.21, -16.61], ["Ta", -14.32, -1.44, -16.61], ["Ta", -10.72, -6.2, -18.81], ["Ta", -8.35, -6.21, -14.41], ["Ta", -7.15, -8.26, -16.6]]}, "run_times": ["relaxations with the learned potential PET-MAD, and not DFT, 4 runs (189 atoms): 18 to 31 s each on 4 vCPUs (AMD EPYC).", "PBEsol relaxation, in VASP, 4 runs (189 atoms): 572 to 1,274 s each on 32 vCPUs (AMD EPYC, Intel Xeon).", "r²SCAN single point with optical matrix elements, in VASP, 6 runs (189 atoms): 1,072 to 2,581 s each on 32 vCPUs (AMD EPYC, Intel Xeon).", "PBEsol single point with optical matrix elements, in VASP, 6 runs (189 atoms): 645 to 1,313 s each on 32 vCPUs (AMD EPYC, Intel Xeon).", "LDA single point with optical matrix elements, in VASP, 6 runs (189 atoms): 463 to 1,796 s each on 32 vCPUs (AMD EPYC)."]}